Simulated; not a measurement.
{"formula": "CdAsP", "space_group": "I2_12_12_1", "property": "point defect", "of": {"defect": "Se on P's site"}, "method": {"name": "r²SCAN supercell at one k-point, searched from several starting structures in PBEsol, corrected for its size, and set against HSE06's band edges", "program": "VASP 6.6.1, with our DFT code for the band edges and the permittivity, and pydefect 0.10.1 for the correction"}, "notes": ["Charges from +1 to −1 were calculated, in a supercell of 48 atoms whose images lie 11.2 Å apart. There, at one mean-value k-point, away from Γ, VASP relaxed eleven defect structures with PBEsol, and then, with r²SCAN, the best at each charge that the defect held. A relaxation stops, often at its first step in the second functional, once it is predicted to gain under 4 meV more in the first or 8 meV in the second, and that gain is counted. One that runs out of steps may have up to 50 meV left. The size correction (after Kumagai and Oba) uses a static permittivity of 13.0 to 17.0 by axis.", "Only the nearest neighbours are listed, so longer bonds may be left out."], "caution": "Some of these results are doubtful; see the notes after them.", "values": {"host_band_gap_eV": 1.15, "stable_charges": [1, 0], "transition_levels": [{"charges": "+1/0", "above_valence_band_eV": 1.13, "below_conduction_band_eV": 0.02, "kind": "shallow donor"}], "formation_energy_with_fermi_level_at_valence_band_top_eV": {"+1": 0.25, "0": 1.39}, "formation_energy_with_fermi_level_in_mid_gap_eV": 0.83, "growth_for_these_energies": {"favours_the_defect": "most", "chemical_potentials_from_elements_at_0_K_eV": {"Se": -1.08, "P": -0.08}, "in_equilibrium_with": ["the phases into which the crystal would decompose, in its place", "elemental As", "solid CdAs₂ from the Materials Project", "solid CdP₂ from the Materials Project", "solid CdSe from the Materials Project"]}}, "structure": {"cell": {"a": 4.594, "b": 7.627, "c": 8.175}, "sites": [["Cd", "4a", 0.1351, 0, 0.25], ["As", "4b", 0.25, 0.5579, 0], ["P", "4c", 0, 0.25, 0.6711]], "relaxed_in": "r²SCAN", "starting_structure": "a calculated one from the Materials Project"}, "ground_state": {"method": "r²SCAN", "program": "our DFT code", "energy_above_hull_meV_per_atom": 30, "magnetic_order": "none"}, "notes_on_the_results": {"notes": ["Aligned by the mean electrostatic potential, HSE06's valence-band top lies 0.20 eV below r²SCAN's, and its conduction-band bottom 0.12 eV above r²SCAN's, whose gap is 0.83 eV with the supercell's settings. Unless it is said below, a deep level stays put while those edges move, so its depth changes by that edge's shift.", "The level (+1/0) is shallow: no deeper state of its electron was found by a search that began in PBEsol, and a hydrogen-like model with a calculated band mass of 0.27 free-electron masses binds it by roughly 0.015 eV.", "At a charge of +1, it has 2 As at 2.45 Å and 2 Cd at 2.86 to 2.89 Å, where P had 2 As at 2.33 Å and 2 Cd at 2.62 Å.", "These energies put the crystal 30 meV per atom above its competing phases of other formulas, which is within the functional's error, so it is taken as level with them, which narrows the chemical potentials' range or fixes them.", "With the Fermi level at the valence-band top, the formation energy is 3.34 eV at a charge of −1. By these runs that charge is never stable, and in a larger cell the defect may not keep it.", "The remaining notes are on the crystal's structure and ground state.", "At its size, the gap in r²SCAN is typically 20 to 40% too narrow, by our tests, and can be under half the real one."], "on_the_method": {"known_error": "Twenty donors' levels were 0.15 eV from measured ones on average, but the seven deeper than 0.1 eV were 0.4 off and the worst 1.4; formation energies were 0.5 eV off for Schottky and Frenkel pairs, nearly all in halides, and a like calculation of neutral oxygen vacancies was 0.8 eV off."}}, "run_times": {"this_property": ["Our DFT code, r²SCAN single point (6 atoms, 75 k-points): 4 s on 4 vCPUs (AMD EPYC 9R45).", "Our DFT code, HSE06 single point with band energies (6 atoms, 144 k-points, bands at 2 k-points): 67 s on 16 vCPUs (Intel Xeon).", "Our DFT code, r²SCAN single point with band energies (6 atoms, 144 k-points, bands at 4 k-points): 5 s on 4 vCPUs (AMD EPYC).", "Our DFT code, r²SCAN DFPT Γ-point phonons, permittivity and Born charges with their ground state (6 atoms, 160 k-points, 640-point k-mesh for the density and further k-points of its own for the field's response): 50 s on 16 vCPUs (AMD EPYC).", "pydefect, finite-size charge corrections, 10 runs: 2 to 3 s each on 4 vCPUs (AMD EPYC), summing to 23 s.", "Its runs, timed or not, include those on the perfect crystal, and any on an element, but not those behind its hull of competing phases."]}}